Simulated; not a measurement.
{"material": "amorphous Sb₈As₆Te₈₆", "nominal_atomic_percent": {"As": 6.0, "Sb": 8.0, "Te": 86.0}, "how_its_cells_were_made": "A learned potential (a NEP) cooled 6 melts of about 100 atoms (starting temperature 1200 K) at 0.7 to 2.1 K/ps, under 0.3 GPa, and another, PET-MAD, annealed them. VASP, in r²SCAN+rVV10 without spin, then relaxed each glass's atoms and volume at 0 K. The melts were cooled under a load, which was chosen to bring six trial glasses near their measured densities. So fast a quench leaves more disorder than a real glass has, and the composition may really crystallise or unmix.", "cell": "Number 1 of 6. One cell's values scatter about the glass's.", "atoms_in_the_cell": {"As": 6, "Sb": 8, "Te": 86}, "structure": {"method": "A learned potential's quench, last relaxed in r²SCAN+rVV10 by our DFT code.", "cubic_cell_side_angstrom": 15.281, "positions_angstrom": {"As": [[8.11, 9.7, 6.52], [14.7, 13.44, 4.43], [5.47, 0.6, 6.88], [9.61, 14.33, 2.73], [0.27, 6.39, 6.07], [4.68, 4.39, 7.31]], "Sb": [[11.76, 7.71, 5.51], [15.25, 10.39, 6.5], [0.7, 13.9, 0.21], [2.58, 10.79, 2.0], [3.66, 5.2, 11.52], [11.1, 6.06, 1.89], [3.28, 4.37, 0.52], [1.73, 1.8, 5.98]], "Te": [[7.31, 11.64, 8.17], [3.93, 10.05, 8.61], [2.43, 1.41, 14.42], [6.72, 2.86, 6.48], [0.49, 7.58, 12.29], [11.98, 12.71, 0.73], [9.82, 10.65, 12.88], [7.3, 0.23, 3.12], [7.09, 1.79, 10.59], [12.27, 7.01, 13.56], [6.41, 8.43, 11.85], [4.86, 7.98, 6.12], [2.0, 6.39, 8.06], [9.28, 3.71, 3.09], [2.29, 4.29, 4.64], [12.94, 9.77, 3.87], [0.42, 0.28, 3.21], [1.24, 10.32, 9.11], [12.77, 8.29, 0.71], [4.0, 13.12, 1.27], [5.82, 6.01, 4.24], [14.11, 5.81, 10.94], [9.06, 11.92, 3.8], [8.99, 5.46, 11.72], [11.41, 0.2, 6.41], [11.58, 11.92, 4.96], [5.79, 5.0, 9.65], [0.52, 5.87, 14.59], [13.08, 1.47, 9.86], [13.39, 15.14, 15.07], [13.93, 3.56, 7.06], [11.0, 3.52, 11.7], [15.11, 2.44, 14.17], [3.5, 6.93, 1.96], [6.23, 13.06, 13.05], [7.12, 7.64, 7.89], [8.57, 12.9, 11.61], [8.36, 1.45, 13.05], [2.9, 11.81, 13.09], [6.29, 7.47, 14.42], [12.54, 11.26, 13.09], [13.75, 7.79, 7.55], [2.87, 9.58, 14.71], [10.04, 3.19, 8.99], [3.85, 0.37, 4.73], [11.34, 15.02, 11.13], [4.86, 12.21, 7.09], [9.91, 7.47, 9.53], [9.29, 7.94, 3.16], [1.53, 14.79, 9.1], [15.14, 11.61, 1.66], [10.91, 13.14, 9.1], [11.92, 3.97, 14.72], [0.68, 7.36, 1.67], [4.0, 1.48, 12.04], [5.69, 4.74, 13.51], [8.41, 5.72, 5.22], [9.88, 9.53, 0.79], [7.64, 14.7, 9.15], [7.36, 4.32, 1.04], [0.77, 4.31, 9.47], [0.28, 12.72, 12.89], [9.44, 7.16, 14.02], [3.63, 8.03, 11.55], [5.2, 2.92, 2.1], [12.03, 2.63, 5.05], [10.47, 9.7, 7.7], [11.7, 5.28, 8.23], [7.63, 14.73, 5.84], [10.46, 2.02, 0.82], [7.09, 10.26, 0.44], [0.24, 1.06, 11.12], [3.72, 14.34, 10.77], [6.56, 0.06, 14.67], [13.23, 9.92, 10.69], [13.55, 12.18, 9.09], [1.66, 12.5, 5.41], [9.47, 13.8, 0.16], [5.93, 9.73, 2.91], [1.13, 3.45, 2.24], [14.03, 14.71, 6.74], [3.28, 2.4, 8.31], [5.82, 12.51, 3.35], [1.49, 8.52, 4.96], [13.04, 1.22, 2.39], [13.09, 5.69, 3.85]]}}, "density": {"method": "The volume that VASP's r²SCAN+rVV10 gave after the learned potential's quench.", "known_error": "It was about 4% under the measured density in 32 chalcogenide glasses and films.", "g_per_cm3": 5.77}, "thermal_conductivity": {"method": "Calculated by the harmonic theory of Allen and Feldman, in r²SCAN+rVV10 without spin, by our plane-wave PAW DFT code. That relaxed the cell's atoms again at its volume, to 0.003 eV/Å, and found its force constants by perturbation theory, at 300 eV and Γ. They were interpolated to 4×4×4 wavevectors. The long-ranged forces of the Born charges are left out in this cell, where the filled and empty levels at that k-point, which may be a defect's, lie within 0.5 eV, and the levels there are smeared by 0.05 eV. A mode's diffusivity sums its couplings to the others by the heat flux, and we gave that sum's delta function a Gaussian's standard deviation of 0.25 meV, which is four spacings of the lower half of the modes. The modes have Bose–Einstein statistics, and the structure is frozen at every temperature. Anharmonicity, the long free paths of sound waves, any electrons' heat and a film's interfaces are left out.", "known_error": "It usually reads low, and it failed its check on changes. For about 35 chalcogenide glasses and films at room temperature, it gave a median of about 0.75 of the measured value, and 0.6 to 1.15 for eight in ten. Most bulk selenides read about 0.7, as did Ge₂Sb₂Te₅, the best-measured film, while one laboratory's films and two Te-rich glasses mostly read high. It followed the changes among bulk Ge–Ga–Se glasses, but among like tellurides it did worse than assuming none. Other temperatures are unchecked, and many such glasses soften or crystallise below 600 K.", "at_300_k_w_per_m_k": 0.148, "along_x_y_and_z_at_300_k_w_per_m_k": [0.15, 0.148, 0.146], "by_temperature_w_per_m_k": {"100 K": 0.14, "150 K": 0.145, "200 K": 0.146, "250 K": 0.147, "300 K": 0.148, "400 K": 0.148, "500 K": 0.148, "600 K": 0.148}}, "notes_on_the_results": {"remarks": ["1 of the 6 melts showed Bragg peaks at first, and ended amorphous only when cooled again, faster."]}, "run_times": ["r²SCAN+rVV10 relaxation, perturbation theory and Allen–Feldman sums in our DFT code (100 atoms): 3,352 s on 16 vCPUs (AMD EPYC)."]}